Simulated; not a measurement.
{"formula": "MgSi2B12", "space_group": "Pnma", "property": "point defect", "of": {"defect": "As on Si's site", "site": ["Si", "4c", 0.4155, 0.25, 0.1012]}, "method": {"name": "HSE06 supercell at one k-point, with the atoms held where r²SCAN left them after a search in PBEsol, and corrected for its size", "program": "VASP 6.6.1, with our DFT code for the band gap and the permittivities, and pydefect 0.10.1 for the correction"}, "notes": ["Charges from +1 to −1 were calculated, in a supercell of 120 atoms whose images lie 10.4 Å apart. There, at one mean-value k-point, away from Γ, VASP relaxed twelve defect structures with PBEsol, and then, with r²SCAN, the best at each charge that the defect held. A relaxation stops, often at its first step in the second functional, once it is predicted to gain under 4 meV more in the first or 8 meV in the second, and that gain is counted. One that runs out of steps may have up to 50 meV left. The size correction (after Kumagai and Oba) uses a static permittivity of 9.2 to 11.9 by axis. Of two sites it is on the one that is lowest at a charge of +1, by 0.15 eV in PBEsol. Its other charges were started only there, and on another site its levels may differ.", "Only the nearest neighbours are listed, so longer bonds may be left out.", "The remaining notes are on the crystal's structure and ground state.", "The gap in r²SCAN is typically 20 to 30% too narrow, by our tests."], "caution": "Some of these results are doubtful; see the notes after them.", "values": {"host_band_gap_eV": 2.64, "stable_charges": [1, 0], "transition_levels": [{"charges": "+1/0", "above_valence_band_eV": 2.55, "below_conduction_band_eV": 0.09, "kind": "shallow donor"}]}, "structure": {"cell": {"a": 11.003, "b": 6.113, "c": 8.377}, "sites": [["Mg", "4c", 0.0709, 0.25, 0.1589], ["Si", "4c", 0.0817, 0.25, 0.8679], ["Si", "4c", 0.4155, 0.25, 0.1012], ["B", "4c", 0.1007, 0.25, 0.4454], ["B", "4c", 0.1534, 0.25, 0.6487], ["B", "4c", 0.3526, 0.25, 0.3454], ["B", "4c", 0.403, 0.25, 0.5569], ["B", "8d", 0.1693, 0.5148, 0.9668], ["B", "8d", 0.1728, 0.017, 0.5301], ["B", "8d", 0.2082, 0.5919, 0.1662], ["B", "8d", 0.213, 0.091, 0.3335]], "relaxed_in": "r²SCAN", "starting_structure": "a measured one from the Crystallography Open Database"}, "ground_state": {"method": "r²SCAN", "program": "our DFT code", "energy_above_hull_meV_per_atom": 0, "magnetic_order": "none"}, "notes_on_the_results": {"notes": ["VASP then ran HSE06 on two of the defect's structures and on the perfect cell, with the atoms held. Those are the states that were stable in r²SCAN or might become so, and the hybrid hasn't tested any other charge. The valence-band top is the perfect cell's highest level, moved by r²SCAN's step from its k-point to the true top, and the gap of 2.6 eV is HSE06's by our DFT code.", "As the Fermi level rises through the gap, the defect's charge goes from +1 to 0. (+1/0) is shallow: no deeper state of its electron was found, and a hydrogen-like model with a calculated band mass of 0.69 free-electron masses binds it by roughly 0.093 eV. No negative state was found to be stable in the gap.", "Counting from the valence-band top, the study from r²SCAN's energies, in the same gap, has (+1/0) shallow, about 0.093 eV from the conduction-band bottom by a hydrogen-like model.", "At a charge of +1, it has 4 B at 2.03 to 2.17 Å, where Si had 4 B at 1.99 to 2.16 Å.", "In HSE06 some of the charge is in a band at a charge of 0, so that state is left out.", "At a charge of −1 the extra electrons spread widely from each of the search's usual starting structures that settled in PBEsol, whose conduction band lies too low. So four distorted starting structures were relaxed again at a k-point where that band lies 0.43 eV higher. The lowest structure that kept those electrons localised was relaxed in r²SCAN at the usual k-point, and kept them there too.", "These further numbers aren't settled. A state at a charge of 0 isn't counted, since some of the charge is in a band. If it is counted, then by HSE06's own states, at +1 and 0, (+1/0) lies 0.09 eV inside the conduction band. The energy of so spread an electron depends on the cell. At its one k-point, the perfect crystal's lowest empty level lies 0.43 eV above the conduction-band bottom, and the electron gains up to 0.12 eV by exchange with itself.", "A shallow level's depth isn't the hybrid's own, since the model takes its mass and permittivity from the study in r²SCAN. HSE06 often makes so wide a gap too narrow, by a few tenths of an eV or, in the widest, by over 2 eV, so levels may lie further from one edge or both than is given, and one just inside the true gap may be missed."], "on_the_method": {"known_error": "Twenty donors' levels were 0.13 eV from measured ones on average, but the eight deeper than 0.1 eV were 0.3 off and the worst 1.2."}}, "run_times": {"this_property": ["Our DFT code, r²SCAN single point (60 atoms, 16 k-points): 11 s on 4 vCPUs (AMD EPYC).", "Our DFT code, HSE06 single point with band energies (60 atoms, 16 k-points, bands at 4 k-points): 3.1 min on 32 vCPUs (AMD EPYC).", "Our DFT code, r²SCAN single point with band energies (60 atoms, 54 k-points, bands at 4 k-points): 25 s on 16 vCPUs (Intel Xeon).", "Our DFT code, r²SCAN DFPT Γ-point phonons, permittivity and Born charges with their ground state (60 atoms, 36 k-points, further k-points of its own for the field's response): 2.7 min on 16 vCPUs (Intel Xeon).", "pydefect, finite-size charge corrections, 13 runs: 2 to 3 s each on 4 vCPUs, summing to 32 s.", "Its runs, timed or not, include those on the perfect crystal, and the semilocal search for the defect's structures."]}}